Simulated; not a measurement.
{"formula": "MnFe2PtN", "space_group": "P4/mmm", "property": "core-level shift in X-ray photoemission", "of": {"line": "N 1s", "reference": "TiN, in space group 225"}, "method": {"name": "r²SCAN without spin–orbit coupling, with a core electron lifted to the Fermi level on one atom in a supercell of 40 atoms, and the valence electrons relaxed (ΔSCF). Our own script subtracts the reference crystal's result", "program": "VASP 6.6.1", "known_error": "Our only tests on magnets were ten lines of Fe, Co, Ni, NiO, Co₃Sn₂S₂, CuBi₂O₄ and VN (to which r²SCAN gives moments), of which divalent Cu's lay 1.5 eV below the measured one, and the others from 0.7 below to 0.4 above, while in ionic oxides without moments most lines were about 1 eV too high."}, "notes": ["The spins were started in the crystal's ferromagnetic order. The reference, TiN, is calculated with no moments allowed, so any shift includes what the moments themselves do.", "A positive shift is a higher binding energy than the reference's. The initial-state part is from the level's depth in the ground state, and the screening part is positive where the hole is screened less well than in the reference. Satellites, vibrations and surfaces are left out.", "The level's depth is from the crystal's own cell, and the screening part from two runs of the supercell with the same settings, with the hole and without. There the hole's atom is a species of its own, and the others may have softer PAW files.", "The reference was calculated at its measured structure.", "The remaining notes are on the crystal's structure and ground state.", "r²SCAN can give a metal moments that are too large, or that the real one lacks, and can choose the wrong order."], "values": {"binding_energy_from_the_fermi_level_eV": 397.42, "binding_energy_shift_eV": 0.25, "initial_state_part_eV": 0.33, "screening_part_eV": -0.09, "counted_from": "the Fermi level", "reference_counted_from": "the Fermi level"}, "structure": {"cell": {"a": 3.845, "c": 3.991}, "sites": [["Mn", "1a", 0, 0, 0], ["Fe", "2e", 0, 0.5, 0.5], ["Pt", "1c", 0.5, 0.5, 0], ["N", "1b", 0, 0, 0.5]], "relaxed_in": "r²SCAN", "starting_structure": "a calculated one from the Alexandria database"}, "ground_state": {"method": "r²SCAN", "program": "our DFT code", "energy_above_hull_meV_per_atom": 42, "magnetic_order": "ferromagnetic"}, "run_times": {"this_property": ["VASP, r²SCAN ground state with its core levels, 2 runs: 46 s (2 atoms, 22×22×22 k-mesh) and 93 s (5 atoms, 1,458 k-points, spin-polarised) on 16 vCPUs (AMD EPYC).", "VASP, r²SCAN ΔSCF core-level binding energy from a ground state and a core-hole run, 2 runs: 6.1 min (54 atoms, 4×4×4 k-mesh) and 15 min (40 atoms, 45 k-points, spin-polarised) on 16 vCPUs.", "Together these used 6.2 vCPU-hours.", "Its runs, timed or not, include those on its reference."]}}